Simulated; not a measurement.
{"formula": "MgNbOsGa", "space_group": "F-43m", "property": "band gap", "method": {"name": "HSE06, without phonons or spin–orbit coupling, but for the values that name the coupling", "program": "dft", "known_error": "In our tests on 13 compounds of Ru, Rh or Os without moments, to which it gave under 2.3 eV, HSE06's gap was always wider than the measured one, by 0.35 eV on average."}, "notes": ["The change that spin–orbit coupling makes to the gap is from HSE06 made self-consistent with it."], "structure": {"cell": {"a": 6.272}, "sites": [["Mg", "4a", 0, 0, 0], ["Nb", "4c", 0.25, 0.25, 0.25], ["Os", "4b", 0.5, 0.5, 0.5], ["Ga", "4d", 0.75, 0.75, 0.75]], "relaxed_in": "r²SCAN", "starting_structure": "a calculated one from the Open Quantum Materials Database"}, "values": {"band_gap_eV": 0.93, "gap_type": "indirect", "valence_top_at": "L", "conduction_bottom_at": "X", "least_direct_gap_eV": 1.38, "least_direct_gap_at": "L", "band_gap_with_spin_orbit_eV": 0.88, "least_direct_gap_with_spin_orbit_eV": 1.33}, "ground_state": {"method": "r²SCAN", "program": "dft", "energy_above_hull_meV_per_atom": 10, "band_gap_eV": 0.58, "band_gap_with_spin_orbit_eV": 0.53, "magnetic_order": "none"}, "run_times": {"this_property": ["HSE06 single point with band energies (4 atoms, 6×6×6 k-mesh, bands at 3 k-points): 7 s on 16 vCPUs (Intel Xeon).", "HSE06 single point (4 atoms, 4×4×4 k-mesh): 6 s on 16 vCPUs (Intel Xeon).", "HSE06+SOC single point (4 atoms, 4×4×4 k-mesh): 17 s on 16 vCPUs (Intel Xeon).", "Together these used 8.0 vCPU-minutes."]}}